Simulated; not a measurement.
{"formula": "Ra3SrBi2O9", "space_group": "P-3m1", "property": "spin–orbit splittings at the band edges", "method": {"name": "r²SCAN with spin–orbit coupling", "program": "dft", "known_error": "In our tests on 11 semiconductors with no atom heavier than tellurium, r²SCAN's split-off energies were typically 5% under the measured ones (in Carrier and Wei, arXiv:cond-mat/0403409), while its gaps are usually too narrow, and its spin splittings have had only one test against measurement (Sakano et al., arXiv:1205.3005)."}, "notes": ["The bands, and so the gap, were made self-consistent with spin–orbit coupling, with no atom moved.", "The crystal has an inversion, which with time reversal keeps every level twofold, so no band's spins are split.", "The remaining notes are on the crystal's structure and ground state.", "Nearly all the compounds of Ra from which the hull is built are copies of like elements' compounds, so a missing competing phase is likelier than usual."], "caution": "The crystal's structure or ground state is in some doubt; see the notes after the results.", "structure": {"cell": {"a": 6.208, "c": 7.678}, "sites": [["Ra", "1a", 0, 0, 0], ["Ra", "2d", "1/3", "2/3", 0.3324], ["Sr", "1b", 0, 0, 0.5], ["Bi", "2d", "1/3", "2/3", 0.8348], ["O", "3e", 0.5, 0, 0], ["O", "6i", 0.175, 0.825, 0.6879]], "relaxed_in": "r²SCAN", "starting_structure": "a guess, made by putting other elements into another crystal's structure, with its cell estimated from like compounds, by learned potentials and a fit to DFT's volumes"}, "values": {"r²SCAN_gap_without_the_coupling_eV": 0.48, "r²SCAN_gap_with_the_coupling_eV": 0.47, "valence_top_at": "A", "conduction_bottom_at": "Γ", "valence_spin_splitting_meV": 0, "valence_spin_splitting_coefficient_α_eV_Å": 0, "conduction_spin_splitting_meV": 0, "conduction_spin_splitting_coefficient_α_eV_Å": 0}, "ground_state": {"method": "r²SCAN", "program": "dft", "energy_above_hull_meV_per_atom": 0, "magnetic_order": "none"}, "notes_on_the_results": {"notes": ["Without the coupling, neither edge is a threefold level that lies clear of the other bands, so no split-off energy is given.", "The remaining notes are on the crystal's structure and ground state.", "In r²SCAN, a gap as narrow as this crystal's is often half the real one, or less."]}, "run_times": {"this_property": ["r²SCAN+SOC single point with band energies (15 atoms, 72 k-points, with a search for the band edges over many further k-points): 2.9 min on 16 vCPUs (AMD EPYC)."]}}